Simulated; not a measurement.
{"formula": "Sc6Sn2P", "space_group": "P-62m", "property": "relaxed structure and formation energy", "method": {"name": "r²SCAN", "program": "dft", "known_error": "On alloys and other crystals with few anions or none in our tests, it missed measured formation enthalpies by 0.05 eV per atom and volumes by 1.5% on average. Its competing phases and elements may have used any of our builds. Put on one zero, their energies agreed within 0.13 meV per atom in nine of ten, but about one magnetic run in fifty ended in another state."}, "notes": ["A learned potential took the relaxation's first steps, and DFT finished it. No distortion of lower symmetry was looked for, except any that an order of spins or orbitals brings, so the crystal may be unstable against one.", "The values with spin–orbit coupling rest on a further run, with no atom moved and the spins started along c. All the others leave it out.", "The hull is built from a list of measured and predicted phases of these elements, in the same method. Most of those were relaxed by a learned potential and then loosely by DFT, which in a few left the potential's cell as it was.", "In our tests the cohesive energies of 22 transition metals missed by 0.4 eV per atom on average, and a compound carries its elements' errors in proportion.", "The states at the Fermi level are averaged over about 0.1 eV.", "A label such as Sc1 counts that element's sites, in the structure's order.", "Our list of phases has no other structure of this formula, so none was compared.", "r²SCAN puts grey tin, the reference for Sn, about 0.1 eV per atom too far below white tin, the metal (against the real difference in Mehl et al., arXiv:2010.07168). So a metal's formation energy can be about 0.1 eV too high for each Sn atom, as our fit to measured intermetallics also finds, with a wide scatter. That changes its energy above the hull only where elemental Sn is a competing phase.", "r²SCAN can give a metal moments that are too large, or that the real one lacks, and can choose the wrong order."], "values": {"formation_energy_eV_per_atom": -0.813, "energy_above_hull_meV_per_atom": 32, "cohesive_energy_eV_per_atom": 4.6, "band_gap_eV": 0.0, "states_at_fermi_level_per_eV_per_atom": 0.85, "unenhanced_sommerfeld_coefficient_mJ_per_K2_per_mol_of_atoms": 1.99, "density_g_per_cm3": 4.55, "volume_Å3_per_atom": 21.84, "magnetic_order": "ferromagnetic", "kind_of_order_is_decided_in_this_method": true, "net_moment_μB_per_formula_unit": 4.12, "formation_energy_with_spin_orbit_eV_per_atom": -0.814, "band_gap_with_spin_orbit_eV": 0.0, "states_at_fermi_level_with_spin_orbit_per_eV_per_atom": 0.81, "dimensions_of_bonding": 3, "is_polar": false, "nearest_neighbours_Å": {"Sc–P": 2.69, "Sc–Sn": 2.96}, "neighbours": {"Sc1": "2 P at 2.69 Å, 2 Sn at 2.96 Å and 8 Sc (2 at 3.25, 4 at 3.27 and 2 at 3.37 Å)", "Sc2": "1 P at 3.03 Å, 4 Sn at 3.05 Å and 6 Sc (4 at 3.27 and 2 at 3.37 Å)", "Sn": "9 Sc (3 at 2.96 and 6 at 3.05 Å)", "P": "9 Sc (6 at 2.69 and 3 at 3.03 Å) [PSc₉ tricapped trigonal prism]"}, "shortest_distances_of_other_pairs_Å": {"Sn–Sn": 3.86}, "lowest_mixture_of_other_formulas": [{"formula": "Sc3Sn", "space_group": "P6_3/mmc", "share_of_atoms": 0.389, "formation_energy_eV_per_atom": -0.509, "structure_is_from": "the Materials Project"}, {"formula": "Sc5Sn3", "space_group": "P6_3/mcm", "share_of_atoms": 0.333, "formation_energy_eV_per_atom": -0.753, "structure_is_from": "the Materials Project"}, {"formula": "Sc3P2", "space_group": "Pnma", "share_of_atoms": 0.278, "formation_energy_eV_per_atom": -1.425, "structure_is_from": "the Materials Project"}], "energy_above_that_mixture_meV_per_atom": 32}, "structure": {"cell": {"a": 7.666, "c": 3.861}, "sites": [["Sc", "3f", 0.2444, 0, 0], ["Sc", "3g", 0.6054, 0, 0.5], ["Sn", "2c", "1/3", "2/3", 0], ["P", "1b", 0, 0, 0.5]], "relaxed_in": "r²SCAN", "before_relaxation": {"source": "a calculated one from the Alexandria database", "space_group": "P-62m", "cell": {"a": 7.74, "c": 3.788}, "sites": [["Sc", "3f", 0.2464, 0, 0], ["Sc", "3g", 0.6106, 0, 0.5], ["Sn", "2c", "1/3", "2/3", 0], ["P", "1b", 0, 0, 0.5]]}}, "notes_on_the_results": {"notes": ["The formation energy is relative to hcp Sc (ferromagnetic in r²SCAN, unlike the real metal; the moments lower that metal by about 40 meV per Sc atom), grey Sn and black P (measured enthalpies usually start from red P or else from white P, which lies higher)."]}, "run_times": {"relaxation_and_ground_state": ["The learned potential PET-MAD, first guess at the structure, which DFT may not use (9 atoms): 11 s on 4 vCPUs (AMD EPYC).", "r²SCAN single point, 9 runs (9 atoms): from 10 s (225 k-points, light settings) to 65 s (637 k-points, spin-polarised) on 4 vCPUs (AMD EPYC), summing to 5.1 min.", "r²SCAN single point, 4 runs (18 atoms, spin-polarised): from 10 s (5×5×5 k-mesh, light settings) to 58 s (312 k-points) on 16 vCPUs (AMD EPYC), summing to 2.6 min.", "r²SCAN relaxation, 2 runs (spin-polarised, 4 steps): 22 s (9 atoms, 250 k-points) and 46 s (18 atoms, 120 k-points) on 16 vCPUs (AMD EPYC).", "r²SCAN single point (9 atoms, 225 k-points, spin-polarised, light settings): 55 s on 4 vCPUs (AMD EPYC).", "r²SCAN single point with band energies (9 atoms, 624 k-points, bands at 128 k-points, spin-polarised): 24 s on 16 vCPUs (AMD EPYC).", "r²SCAN single point with density of states (9 atoms, 128 k-points, 1,024-point k-mesh for the density of states, spin-polarised): 16 s on 16 vCPUs (AMD EPYC).", "r²SCAN+SOC single point with density of states (9 atoms, 128 k-points, 1,024-point k-mesh for the density of states): 43 s on 16 vCPUs (AMD EPYC).", "Together these used 1.8 vCPU-hours."]}}